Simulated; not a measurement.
{"formula": "La2Au3Sb", "space_group": "Pmm2", "property": "optical response and colour of a metal", "method": {"name": "r²SCAN", "program": "dft", "known_error": "In our tests on 21 metals, its reflectance near 633 nm missed the measured one by 4 percentage points in the median, but by 19 to 28 in copper, TiN and AuAl₂, and in an earlier test by 38 in VN."}, "notes": ["The spectrum is that of independent particles, without local fields or spin–orbit coupling. The free electrons' damping isn't calculated, but taken as 0.1 eV. The transitions between bands are smeared by 0.1 eV, and their lifetimes, which would smooth peaks and dips, are left out.", "A reflectance is a flat surface's at normal incidence, and the colour is that of its mirror reflection in daylight. They and ε are means over polarisations. The film is free-standing and has that mean ε, and the sunlight is AM1.5G. The sphere is far smaller than the wavelength, and a value for a range is a mean over photon energy.", "r²SCAN puts the filled d bands of Au too high, so any transitions from them begin too low, in a true metal by some tenths of an eV. r²SCAN misplaces the f levels of La, so the transitions from or to them are unreliable.", "The lowest plasmon is taken as the first energy at which ε₁ rises through zero with an ε₂ under 2, or under 5 if that zero is sharp. The strongest peak of energy loss can lie far higher. Over 8 eV ε₁ often grazes zero, so the plasmon can be many eV wide, and another zero could have counted. Its energy hasn't been tested against measurement."], "structure": {"cell": {"a": 3.999, "b": 4.605, "c": 8.398}, "sites": [["La", "1a", 0, 0, 0], ["La", "1b", 0, 0.5, 0.4807], ["Au", "1c", 0.5, 0, 0.3262], ["Au", "1c", 0.5, 0, 0.6497], ["Au", "1d", 0.5, 0.5, 0.1552], ["Sb", "1d", 0.5, 0.5, 0.8247]], "relaxed_in": "r²SCAN", "starting_structure": "a calculated one from the Materials Project"}, "values": {"unscreened_plasma_energy_of_free_electrons_eV": 3.03, "least_unscreened_plasma_energy_over_polarisations_eV": 2.02, "polarisation_of_plasmon_and_onset": "along a", "lowest_plasmon_eV": 12.02, "interband_onset_eV": null, "reflectance_percent": {"450 nm": 42, "550 nm": 45, "633 nm": 47, "650 nm": 47}, "permittivity_at_633_nm": {"ε1": 2.8, "ε2": 17}, "interband_ε2": {"0.5 eV": 41, "0.75 eV": 31, "1 eV": 26, "1.25 eV": 16, "1.5 eV": 15, "2 eV": 16, "3 eV": 11, "5 eV": 7.6}, "colour_CIELAB": {"L*": 73, "a*": 0, "b*": 3, "C*": 3}, "sunlight_absorbed_by_an_opaque_piece_percent": 50, "daylight_through_a_10_nm_film_percent": 30, "width_of_hyperbolic_range_eV": 0.0, "absorption_of_a_small_sphere_in_water_um2_per_um3": {"400 to 700 nm": 17, "700 to 1350 nm": 8.1}, "mean_interband_ε2_from_800_to_2500_nm": 24}, "ground_state": {"method": "r²SCAN", "program": "dft", "energy_above_hull_meV_per_atom": 65, "magnetic_order": "none"}, "notes_on_the_results": {"notes": ["The free electrons' plasma energy is 3.03 eV (3.5 along a, 3.3 along b and 2.0 along c). The plasmon is given for light polarised along a, where the crystal conducts best. That polarisation's ε₁ first rises through zero at 1.53 eV, but with an ε₂ of 7.5 that is too damped to count as a plasmon. The lowest zero that is sharp, or has little loss, is the plasmon at 12.02 eV.", "For light polarised along a, the ε₂ of the transitions between bands is already over 1 at 0.3 eV, the lowest energy that is looked at, so no onset is given. A clear window, in which it stays under 1 just above the plasmon, is looked for only where the plasmon lies under 5 eV.", "At 633 nm, by axis, ε is 2.2 + 10i along a, 4.0 + 22i along b and 2.1 + 18i along c. Depending on the polarisation, it reflects 39% along a, 53% along b and 50% along c, a contrast of 14 points.", "The absorption of a small sphere of it in water has no strong, clear peak between 0.5 and 5 eV, but rises to 63 μm² per μm³ by 5 eV. The sphere's plasmon needs ε₁ near −3.5 and a small ε₂.", "From 0.45 eV to 1.53 eV, ε₁ is negative for one polarisation and positive for another, and that is the widest of several such stretches. But to count as hyperbolic it has to be larger in size than ε₂ in both, and no such range is 0.05 eV wide. Within that stretch it comes nearest at 1.36 eV, where ε is −3.3 + 8.5i along a, 1.7 + 17i along b and 7.8 + 21i along c.", "The remaining notes are on the crystal's structure and ground state.", "Another structure of this formula, one from Alexandria in space group Fmmm, lies 29 meV per atom below the crystal."]}, "run_times": {"this_property": ["r²SCAN single point with independent-particle optics (6 atoms, 392 k-points, 196-point k-mesh for the optics, 117 bands, k·p interpolation between the k-points): 75 s on 4 vCPUs (AMD EPYC)."]}}